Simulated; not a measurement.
{"guest": "Hf", "face": "Ni(100)", "about": "Hf in place of Ni, from the face inwards. That bears on whether it gathers at the face of a growing film of Ni, or is buried in it.", "method": "Plane-wave PAW DFT in VASP 6.6.1, with its usual datasets at 450 eV. rev-vdW-DF2 made the structures, from the proposals of the learned potential PET-MAD. RPBE, BEEF-vdW and r²SCAN+rVV10 are single points on those, with all lengths scaled to each one's own lattice. The face is an ideal one, in a small cell with no other defect, and energies are electronic unless they say otherwise. The slab is Ni63, 10.4 Å thick with its lowest 18 atoms held, in a cell of 0.55 nm² by 24 Å. Its k-mesh is 3×3 for structures and 5×5 for energies, which are extrapolated from a Gaussian smearing of 0.2 eV, and have a dipole correction. The slab is a ferromagnet in every run, and rev-vdW-DF2's nonlocal term has its form for spin. Against rev-vdW-DF2's, lengths are +1.8% in RPBE, +1.2% in BEEF-vdW, -0.6% in r²SCAN+rVV10. The guest is counted from solid Hf, and the atom that it replaces from ferromagnetic solid Ni.", "search": "One Ni atom was replaced in each of 4 of its planes. At each site, PET-MAD relaxed 32 starts up to 1.5 Å off the site, and DFT the lowest one or two that stayed within 2.4 Å of it and left the other atoms on theirs. Any structure in which whole planes of the film had slid was set aside, even if lower, since these values are for the unfaulted film. The guest may be lower between the atoms, on top of the face, or where a neighbour has filled the site, none of which is sought here, and nor is any barrier.", "known_errors": ["Our check against measurements, mostly quoted ones, had only lone atoms in pure metals, with no halogen and only two on a lattice site. It added the interstitials' zero-point energies. For the deepest H's energy against the enthalpy of solution in the bulk, in 14 cases (H), rev-vdW-DF2 was off by a mean 0.11 eV (24% of their mean size), and by 21% in the changes between them, which met our mark. The first figure is 42% in RPBE, 52% in BEEF-vdW and 23% in r²SCAN+rVV10. For the face's state against the deepest, beside the enthalpy of segregation, in 15 cases (C, S, Si and H), rev-vdW-DF2 was off by a mean 0.29 eV (23% of their mean size), and by 56% in the changes between them, which missed our mark. The first figure is 25% in RPBE, 25% in BEEF-vdW and 30% in r²SCAN+rVV10. Those on a lattice site were off by 0.70 eV (50%) and 0.75 eV (79%), against measurements that we had marked beforehand as weak.", "In random samples, the differences between a case's states and tops moved by a mean 0.01 eV (1% of their mean size) and at most 0.10 eV, in 174 cases, with two more k-points each way in rev-vdW-DF2. Lone atoms' formation energies then moved by a mean 0.01 eV (1% of their mean size) and at most 0.14 eV, in 171 cases. The Bader charges' grid wasn't tested.", "Our DFT code, a second code with its own datasets, differed on the energies between states and tops by a mean 0.02 eV (1% of their mean size) and at most 0.14 eV, in 122 cases, and in r²SCAN+rVV10 by a mean 0.02 eV (1% of their mean size) and at most 0.15 eV, in 122 cases. It didn't repeat the formation energies.", "On lattice sites, a larger slab moved those differences in rev-vdW-DF2 by a mean 0.11 eV (13% of their mean size) and at most 0.53 eV, in 18 cases, and the formation energies by a mean 0.09 eV (5% of their mean size) and at most 0.59 eV, in 20 cases.", "Between the atoms, a larger slab moved those differences in rev-vdW-DF2 by a mean 0.08 eV (4% of their mean size) and at most 0.37 eV, in 9 cases, and the formation energies by a mean 0.05 eV (4% of their mean size) and at most 0.20 eV, in 9 cases.", "With three times the starts, on the same potential, 1 of 119 states and 1 of 15 tops were new or over 0.05 eV lower."], "sites": [{"site_under_the_outermost_atoms_Å": 0.0, "the_guest_lies": "in the site", "formation_energy_eV": {"rev-vdW-DF2": -1.88, "RPBE": -1.59, "BEEF-vdW": -1.59, "r²SCAN+rVV10": -1.72, "range": "0.29 eV, 17% of their mean size", "signs": "agree"}, "energy_over_that_at_5.2_Å_eV": {"rev-vdW-DF2": -0.6, "RPBE": -0.44, "BEEF-vdW": -0.39, "r²SCAN+rVV10": -0.84, "range": "0.45 eV, 79% of their mean size", "signs": "agree"}, "in_rev-vdW-DF2": {"move_off_the_site_Å": 0.35, "height_over_the_clean_face's_outermost_atoms_Å": 0.35, "nearest_neighbours_Å": {"Ni": [2.53, 2.53, 2.53, 2.53, 2.67, 2.67, 2.67, 2.67]}, "bader_charge_e": 1.34, "largest_move_of_a_film_atom_Å": 0.03, "change_of_the_cell's_moment_μB": -3.6, "it_and_its_neighbours_Å": "Hf 0.00 0.00 0.35; Ni -2.50 0.00 0.00; Ni 2.50 0.00 0.00; Ni 0.00 2.50 0.00; Ni 0.00 -2.50 0.00; Ni -1.23 1.23 -1.68; Ni 1.23 1.23 -1.68; Ni -1.23 -1.23 -1.68; Ni 1.23 -1.23 -1.68"}}, {"site_under_the_outermost_atoms_Å": 1.7, "the_guest_lies": "in the site", "formation_energy_eV": {"rev-vdW-DF2": -1.44, "RPBE": -1.31, "BEEF-vdW": -1.37, "r²SCAN+rVV10": -1.04, "range": "0.40 eV, 31% of their mean size", "signs": "agree"}, "energy_over_that_at_5.2_Å_eV": {"rev-vdW-DF2": -0.16, "RPBE": -0.16, "BEEF-vdW": -0.16, "r²SCAN+rVV10": -0.16, "range": "0.00 eV, 0% of their mean size", "signs": "agree"}, "in_rev-vdW-DF2": {"move_off_the_site_Å": 0.12, "height_over_the_clean_face's_outermost_atoms_Å": -1.57, "nearest_neighbours_Å": {"Ni": [2.51, 2.51, 2.51, 2.51, 2.53, 2.53, 2.53, 2.53, 2.6, 2.6, 2.6, 2.6]}, "bader_charge_e": 1.39, "largest_move_of_a_film_atom_Å": 0.19, "change_of_the_cell's_moment_μB": -3.7, "it_and_its_neighbours_Å": "Hf 0.00 0.00 -1.57; Ni -2.51 0.00 -1.65; Ni 0.00 -2.51 -1.65; Ni 0.00 2.51 -1.65; Ni 2.51 0.00 -1.65; Ni 1.29 -1.29 0.18; Ni -1.29 1.29 0.18; Ni 1.29 1.29 0.18; Ni -1.29 -1.29 0.18; Ni -1.26 -1.26 -3.47; Ni -1.26 1.26 -3.47; Ni 1.26 -1.26 -3.47; Ni 1.26 1.26 -3.47"}}, {"site_under_the_outermost_atoms_Å": 3.4, "the_guest_lies": "in the site", "formation_energy_eV": {"rev-vdW-DF2": -1.27, "RPBE": -1.14, "BEEF-vdW": -1.2, "r²SCAN+rVV10": -0.83, "range": "0.44 eV, 40% of their mean size", "signs": "agree"}, "energy_over_that_at_5.2_Å_eV": {"rev-vdW-DF2": 0.01, "RPBE": 0.01, "BEEF-vdW": 0.0, "r²SCAN+rVV10": 0.05, "range": "0.05 eV, of values near zero", "signs": "too near zero to tell"}, "in_rev-vdW-DF2": {"move_off_the_site_Å": 0.05, "height_over_the_clean_face's_outermost_atoms_Å": -3.4, "nearest_neighbours_Å": {"Ni": [2.51, 2.51, 2.51, 2.51, 2.56, 2.56, 2.56, 2.56, 2.57, 2.57, 2.57, 2.57]}, "bader_charge_e": 1.38, "largest_move_of_a_film_atom_Å": 0.14, "change_of_the_cell's_moment_μB": -3.8, "it_and_its_neighbours_Å": "Hf 0.00 0.00 -3.40; Ni 0.00 -2.51 -3.39; Ni -2.51 0.00 -3.39; Ni 2.51 0.00 -3.39; Ni 0.00 2.51 -3.39; Ni -1.27 -1.27 -5.22; Ni 1.27 -1.27 -5.22; Ni -1.27 1.27 -5.22; Ni 1.27 1.27 -5.22; Ni -1.27 -1.27 -1.55; Ni 1.27 -1.27 -1.55; Ni -1.27 1.27 -1.56; Ni 1.27 1.27 -1.56"}}, {"site_under_the_outermost_atoms_Å": 5.2, "the_guest_lies": "in the site", "formation_energy_eV": {"rev-vdW-DF2": -1.28, "RPBE": -1.15, "BEEF-vdW": -1.21, "r²SCAN+rVV10": -0.88, "range": "0.40 eV, 35% of their mean size", "signs": "agree"}, "in_rev-vdW-DF2": {"move_off_the_site_Å": 0.07, "height_over_the_clean_face's_outermost_atoms_Å": -5.13, "nearest_neighbours_Å": {"Ni": [2.51, 2.51, 2.51, 2.51, 2.56, 2.56, 2.56, 2.56, 2.56, 2.56, 2.56, 2.56]}, "bader_charge_e": 1.38, "largest_move_of_a_film_atom_Å": 0.15, "change_of_the_cell's_moment_μB": -3.8, "it_and_its_neighbours_Å": "Hf 0.00 0.00 -5.13; Ni 0.00 -2.51 -5.14; Ni -2.51 0.00 -5.14; Ni 2.51 0.00 -5.14; Ni 0.00 2.51 -5.14; Ni -1.27 -1.27 -3.31; Ni -1.27 1.27 -3.31; Ni 1.27 1.27 -3.31; Ni 1.27 -1.27 -3.31; Ni -1.26 -1.26 -6.97; Ni 1.26 -1.26 -6.97; Ni -1.26 1.26 -6.97; Ni 1.26 1.26 -6.97"}}], "run_times": ["rev-vdW-DF2 single points on a crystal at several volumes in VASP, 2 runs (1 to 2 atoms): 280 to 356 s each on 16 vCPUs (AMD EPYC, Intel Xeon).", "RPBE single points on a crystal at several volumes in VASP, 2 runs (1 to 2 atoms): 37 to 41 s each on 16 vCPUs (AMD EPYC).", "BEEF-vdW single points on a crystal at several volumes in VASP, 2 runs (1 to 2 atoms): 380 to 448 s each on 16 vCPUs (AMD EPYC).", "r²SCAN+rVV10 single points on a crystal at several volumes in VASP, 2 runs (1 to 2 atoms): 106 to 334 s each on 16 vCPUs (AMD EPYC, Intel Xeon).", "a search with the learned potential PET-MAD, 5 runs (63 atoms): 60 to 105 s each on 16 vCPUs (AMD EPYC, Intel Xeon).", "rev-vdW-DF2 relaxation of a slab in VASP, with the learned potential PET-MAD choosing the steps, 6 runs (63 atoms): 2,168 to 3,435 s each on 16 vCPUs (AMD EPYC, Intel Xeon).", "rev-vdW-DF2 single point on a slab in VASP, with Bader's charges by critic2, 5 runs (63 atoms): 3,148 to 3,918 s each on 16 vCPUs (AMD EPYC).", "RPBE, BEEF-vdW and r²SCAN+rVV10 single points on a slab in VASP, 5 runs (63 atoms): 12,537 to 26,055 s each on 16 vCPUs (AMD EPYC, Intel Xeon)."]}